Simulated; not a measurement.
{"formula": "Ba3Au4P2", "space_group": "C2/m", "property": "Bader charges", "method": {"name": "r²SCAN+rVV10, with Bader's analysis of the density", "program": "our DFT code", "known_error": "In our tests on over 100 crystals, our DFT code's and VASP's mean charges of an element differed by 0.01 e in the median, and by about 0.3 e at most, in perchlorates, where our DFT code's match a calculation with all the electrons."}, "notes": ["A Bader charge is not an oxidation state: in a salt it's usually smaller, and in an alloy it also counts how the atoms share the space.", "Our own script averages the atoms' charges, and gives any maximum of the density on a bond between two like atoms of a non-metal or metalloid to those atoms.", "Electrons between the atoms, as in an electride, count as an atom's unless the density has a maximum there.", "The values leave out spin–orbit coupling."], "structure": {"cell": {"a": 11.875, "b": 4.476, "c": 9.079, "beta": 102.62}, "sites": [["Ba", "2a", 0, 0, 0], ["Ba", "4i", 0.3349, 0, 0.3372], ["Au", "4i", 0.0591, 0, 0.3784], ["Au", "4i", 0.2841, 0, 0.9295], ["P", "4i", 0.3929, 0, 0.7166]], "relaxed_in": "r²SCAN+rVV10", "starting_structure": "a calculated one from the Alexandria database"}, "values": {"mean_charges_e": {"Ba": 1.37, "Au": -0.64, "P": -0.78}, "mean_basin_volumes_Å3": {"Ba": 25.5, "Au": 27.4, "P": 24.8}}, "ground_state": {"method": "r²SCAN+rVV10", "program": "our DFT code", "energy_above_hull_meV_per_atom": 28, "magnetic_order": "none"}, "run_times": {"this_property": ["Our DFT code, r²SCAN+rVV10 single point with Bader charges (9 atoms, 432 k-points): 19 s on 16 vCPUs (AMD EPYC)."]}}